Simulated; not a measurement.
{"formula": "CuInTeS", "space_group": "Cc", "property": "infrared spectrum", "method": {"name": "r²SCAN+rVV10, from the harmonic vibrations at Γ and the Born charges, with the response to a field in r²SCAN", "program": "dft", "known_error": "In our tests of r²SCAN on 200 measured infrared and Raman lines of 41 crystals, half of the frequencies were within 1.6% and nine in ten within 7%, soft ones worst, but no intensity was compared with a measurement."}, "notes": ["By symmetry, the optical modes are 10A′ + 11A″, seen in both Raman and infrared spectra.", "Only a few kinds of bond are examined in naming a mode's motion, so it may also stretch others.", "The lines are at their harmonic, transverse frequencies. Stability away from Γ wasn't calculated. Intensities are areas, averaged over directions and for a mole of the formula as it's written. A relative one has the largest as 100. Brackets give the direction of the field that is absorbed. Only the main shares of the kinetic energy are given.", "The values leave out spin–orbit coupling.", "The remaining notes are on the crystal's structure and ground state.", "r²SCAN+rVV10 puts Cu's and Ag's filled d levels too high, so such a compound's gap is typically 0.6 to 1.1 eV too narrow, and can close."], "values": {"infrared_active_lines": 21, "strongest_line_cm-1": 295, "its_intensity_km_per_mol": 214, "total_intensity_km_per_mol": 851, "highest_polar_longitudinal_frequency_cm-1": 316, "lines": [{"frequency_cm-1": 59, "symmetry": "A′ (⊥ b)", "relative_intensity": 0, "raman_active": true, "kinetic_energy": "Te 36%, In 35%, Cu 26%"}, {"frequency_cm-1": 60, "symmetry": "A″ (∥ b)", "relative_intensity": 0, "raman_active": true, "kinetic_energy": "Te 35%, In 35%, Cu 26%"}, {"frequency_cm-1": 72, "symmetry": "A″ (∥ b)", "relative_intensity": 0, "raman_active": true, "kinetic_energy": "Te 34%, Cu 32%, In 30%"}, {"frequency_cm-1": 72, "symmetry": "A′ (⊥ b)", "relative_intensity": 0, "raman_active": true, "kinetic_energy": "In 52%, Cu 23%, Te 17%"}, {"frequency_cm-1": 76, "symmetry": "A′ (⊥ b)", "relative_intensity": 5, "raman_active": true, "kinetic_energy": "Cu 58%, In 21%"}, {"frequency_cm-1": 84, "symmetry": "A″ (∥ b)", "relative_intensity": 0, "raman_active": true, "kinetic_energy": "In 49%, Cu 30%"}, {"frequency_cm-1": 128, "symmetry": "A″ (∥ b)", "relative_intensity": 0, "raman_active": true, "kinetic_energy": "Cu 80%"}, {"frequency_cm-1": 131, "symmetry": "A′ (⊥ b)", "relative_intensity": 0, "raman_active": true, "kinetic_energy": "Cu 79%"}, {"frequency_cm-1": 150, "symmetry": "A″ (∥ b)", "relative_intensity": 10, "raman_active": true, "kinetic_energy": "Te 60%, Cu 36%"}, {"frequency_cm-1": 152, "symmetry": "A′ (⊥ b)", "relative_intensity": 15, "raman_active": true, "kinetic_energy": "Cu 51%, Te 45%"}, {"frequency_cm-1": 161, "symmetry": "A″ (∥ b)", "relative_intensity": 0, "raman_active": true, "kinetic_energy": "Cu 62%, In 32%"}, {"frequency_cm-1": 162, "symmetry": "A′ (⊥ b)", "relative_intensity": 18, "raman_active": true, "kinetic_energy": "Te 54%, In 41%"}, {"frequency_cm-1": 164, "symmetry": "A″ (∥ b)", "relative_intensity": 5, "raman_active": true, "kinetic_energy": "Te 61%, In 33%"}, {"frequency_cm-1": 170, "symmetry": "A′ (⊥ b)", "relative_intensity": 29, "raman_active": true, "kinetic_energy": "Te 55%, In 43%"}, {"frequency_cm-1": 177, "symmetry": "A″ (∥ b)", "relative_intensity": 13, "raman_active": true, "kinetic_energy": "Te 50%, In 48%"}, {"frequency_cm-1": 264, "symmetry": "A″ (∥ b)", "relative_intensity": 55, "raman_active": true, "kinetic_energy": "S 91%", "motion": "stretches Cu–S"}, {"frequency_cm-1": 268, "symmetry": "A′ (⊥ b)", "relative_intensity": 56, "raman_active": true, "kinetic_energy": "S 83%", "motion": "stretches Cu–S"}, {"frequency_cm-1": 279, "symmetry": "A′ (⊥ b)", "relative_intensity": 46, "raman_active": true, "kinetic_energy": "S 82%", "motion": "stretches Cu–S"}, {"frequency_cm-1": 294, "symmetry": "A″ (∥ b)", "relative_intensity": 11, "raman_active": true, "kinetic_energy": "S 93%"}, {"frequency_cm-1": 295, "symmetry": "A′ (⊥ b)", "relative_intensity": 100, "raman_active": true, "kinetic_energy": "S 85%"}, {"frequency_cm-1": 298, "symmetry": "A″ (∥ b)", "relative_intensity": 33, "raman_active": true, "kinetic_energy": "S 85%", "motion": "stretches Cu–S"}]}, "structure": {"cell": {"a": 8.259, "b": 8.261, "c": 7.165, "beta": 125.06}, "sites": [["Cu", "4a", 0, 0.0969, 0], ["In", "4a", 0.0433, 0.3608, 0.5004], ["Te", "4a", 0.379, 0.1437, 0.2488], ["S", "4a", 0.4136, 0.3882, 0.7514]], "relaxed_in": "r²SCAN+rVV10", "starting_structure": "a calculated one from the Open Quantum Materials Database"}, "ground_state": {"method": "r²SCAN+rVV10", "program": "dft", "energy_above_hull_meV_per_atom": 23, "magnetic_order": "none"}, "notes_on_the_results": {"notes": ["The Born charges, as means over directions and each element's atoms, are 0.87 for Cu, 2.91 for In, −1.46 for Te and −2.32 for S. A line's dipole needn't follow from the mean Born charges, since their principal values run from −2.05 to −0.94 for Te and from −3.35 to −1.54 for S."]}, "run_times": {"this_property": ["r²SCAN+rVV10 finite-difference Γ-point phonons with their ground state (8 atoms, 200 k-points): 2.7 min on 16 vCPUs (AMD EPYC).", "r²SCAN DFPT permittivity and Born charges with their ground state (8 atoms, 200 k-points, further k-points of its own for the field's response): 1.7 min on 16 vCPUs (AMD EPYC).", "Together these used 70 vCPU-minutes."]}}